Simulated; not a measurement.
{"material": "amorphous Si₀.₇Hf₀.₃O₂ on InSb", "family": "amorphous insulators on silicon, germanium and other cubic channels", "design": {"channel": "InSb", "host": "Si", "guest": "Hf", "share": 0.3, "nitrogen": 0}, "what": "one cell of amorphous Si₀.₇Hf₀.₃O₂", "formula": "Hf11O74Si26", "method": "Quenched from the melt with the learned potential PET-MAD, which also gave the vibrations, and relaxed with its cell in r²SCAN (our DFT code). The gap with vibrations is from one snapshot, so its difference from the gap at rest is noisy. A gap is at Γ. It passes over one filled level for every 20 anions, and up to as many empty ones that are spread over fewer than ten atoms. The optical permittivity is from r²SCAN in VASP.", "check_against_measurements": {"summary": "This method failed its check, against internal photoemission from one group on 12 channels and photoemission from seven groups on silicon. Between channels, a change in the insulator's conduction edge over the channel's valence edge was 0.68 eV off (root mean square), where 0.5 was allowed and predicting no change gives 0.70. A change of insulator was 0.69 eV off for electrons, against 0.64, and 0.87 for holes, against 0.92. Without silica, both were about twice as far off as predicting no change. Against internal photoemission, the conduction edges of insulators other than silica lay 0.5 eV too low on silicon, on average, and 0.5 eV too high on germanium. Barriers for holes were 0.7 eV too high on average, and Al₂O₃'s and HfO₂'s on silicon 0.9 to 2.3 eV too high. Nine of the alloy channels weren't compared, SiGe among them. The channel's gap, which the barrier for electrons subtracts, is unchecked, as are the density, the permittivity and the bonds.", "properties": {}}, "caveats": ["By our own rule, a cell is partly crystallised if its cations' strongest Bragg peak is over half a perfect crystal's. Glassy ones have 0.15 to 0.4 of it, and some lie between.", "The hybrid's gaps of these glasses can miss those of real films by about 2 eV either way. Silica's is 9.9 eV against a measured 8.9 (Afanas'ev and Stesmans, 2000)."], "quench_ps": 13.8, "partly_crystallised": false, "density_g_cm3": 3.949, "optical_permittivity_zz": 2.563, "gap_ev": {"r2scan": 5.24, "hse06": 6.398, "dielectric_dependent_pbe0": 8.569, "dielectric_dependent_pbe0_with_vibrations": 8.369}, "cations": {"Hf": {"anions_around": 5.273, "median_bond_angstrom": 1.991}, "Si": {"anions_around": 4.038, "median_bond_angstrom": 1.62}}, "largest_force_left_ev_angstrom": 0.042, "structure_from_learned_potential": {"lattice_angstrom": [[12.01, 0.0, 0.0], [0.0, 12.01, 0.0], [0.0, 0.0, 12.01]], "sites_fractional": [["Hf", 0.8997, 0.3608, 0.9191], ["O", 0.6613, 0.8299, 0.284], ["O", 0.7048, 0.1964, 0.8475], ["Si", 0.9679, 0.5283, 0.2], ["Si", 0.0435, 0.2799, 0.2207], ["Si", 0.1268, 0.6977, 0.1233], ["Si", 0.0764, 0.0719, 0.1073], ["O", 0.456, 0.5191, 0.5919], ["O", 0.0443, 0.7531, 0.4598], ["O", 0.1142, 0.0134, 0.9933], ["O", 0.1094, 0.2022, 0.1277], ["O", 0.921, 0.3339, 0.7604], ["Si", 0.844, 0.8437, 0.8467], ["O", 0.8451, 0.8524, 0.7081], ["Si", 0.738, 0.6031, 0.8634], ["O", 0.7089, 0.5865, 0.7306], ["O", 0.4414, 0.5639, 0.0494], ["O", 0.122, 0.689, 0.6801], ["O", 0.779, 0.0082, 0.316], ["O", 0.8381, 0.5099, 0.1723], ["Si", 0.1634, 0.0038, 0.664], ["O", 0.9353, 0.8161, 0.2849], ["O", 0.341, 0.6276, 0.3642], ["O", 0.9676, 0.2782, 0.5554], ["O", 0.4212, 0.8743, 0.9145], ["O", 0.7451, 0.1173, 0.0887], ["Si", 0.8702, 0.3238, 0.6371], ["O", 0.2462, 0.6495, 0.0861], ["Hf", 0.3249, 0.8377, 0.7892], ["O", 0.0416, 0.4303, 0.9522], ["Si", 0.3715, 0.5005, 0.332], ["O", 0.3279, 0.0971, 0.3269], ["O", 0.5635, 0.26, 0.6889], ["O", 0.5224, 0.0539, 0.9779], ["Si", 0.4451, 0.2155, 0.6458], ["Si", 0.5745, 0.7893, 0.1907], ["O", 0.6934, 0.3745, 0.2703], ["Hf", 0.0009, 0.7709, 0.6137], ["Hf", 0.9316, 0.9777, 0.2826], ["O", 0.1217, 1.0, 0.2163], ["O", 0.7492, 0.9328, 0.8825], ["O", 0.499, 0.2596, 0.2478], ["O", 0.2577, 0.4449, 0.0087], ["Hf", 0.2275, 0.2145, 0.7336], ["O", 0.0364, 0.4117, 0.198], ["O", 0.186, 0.552, 0.8347], ["Si", 0.8568, 0.1928, 0.0981], ["Hf", 0.6904, 0.9037, 0.6514], ["O", 0.4797, 0.748, 0.4717], ["O", 0.1009, 0.2597, 0.3397], ["O", 0.1512, 0.0776, 0.778], ["Hf", 0.0607, 0.1769, 0.4716], ["Hf", 0.2829, 0.9649, 0.2559], ["O", 0.454, 0.7728, 0.2483], ["Si", 0.7394, 0.4198, 0.1531], ["O", 0.4433, 0.1358, 0.5415], ["O", 0.5036, 0.475, 0.3205], ["Si", 0.0888, 0.8878, 0.9475], ["O", 0.1325, 0.7333, 0.254], ["O", 0.6871, 0.6107, 0.5266], ["O", 0.3593, 0.9618, 0.1108], ["O", 0.1825, 0.8472, 0.8618], ["Si", 0.3939, 0.7512, 0.3683], ["Si", 0.6735, 0.9398, 0.3628], ["O", 0.6349, 0.4666, 0.084], ["O", 0.2411, 0.5072, 0.6266], ["O", 0.566, 0.2909, 0.4379], ["O", 0.28, 0.9363, 0.6664], ["O", 0.1936, 0.3324, 0.8341], ["Si", 0.5677, 0.3526, 0.3185], ["Si", 0.4605, 0.943, 0.024], ["O", 0.5767, 0.7939, 0.6854], ["O", 0.0274, 0.6079, 0.1083], ["O", 0.9666, 0.8763, 0.891], ["O", 0.8055, 0.4976, 0.9076], ["O", 0.7745, 0.2285, 0.6379], ["Si", 0.0208, 0.7231, 0.3325], ["O", 0.0946, 0.8075, 0.0546], ["Hf", 0.6799, 0.0697, 0.9494], ["Hf", 0.5453, 0.6588, 0.5894], ["O", 0.9268, 0.2057, 0.9828], ["Si", 0.5748, 0.5806, 0.0489], ["O", 0.5636, 0.0149, 0.3548], ["Si", 0.2211, 0.6063, 0.717], ["O", 0.9765, 0.5953, 0.3177], ["O", 0.1762, 0.122, 0.582], ["O", 0.3127, 0.4776, 0.2131], ["O", 0.9914, 0.0455, 0.4176], ["Si", 0.3468, 0.4468, 0.5673], ["O", 0.059, 0.9294, 0.6312], ["O", 0.8102, 0.718, 0.8798], ["Si", 0.1676, 0.4409, 0.9091], ["O", 0.7005, 0.903, 0.4914], ["O", 0.8882, 0.6497, 0.6144], ["O", 0.6145, 0.6731, 0.1382], ["O", 0.3509, 0.3203, 0.6248], ["O", 0.618, 0.6163, 0.9257], ["O", 0.7961, 0.3246, 0.0733], ["O", 0.9153, 0.2311, 0.219], ["Hf", 0.478, 0.1524, 0.3782], ["O", 0.8184, 0.4412, 0.5962], ["O", 0.9424, 0.0509, 0.1269], ["Si", 0.6739, 0.1872, 0.7156], ["O", 0.5612, 0.8777, 0.0895], ["O", 0.3775, 0.1609, 0.751], ["O", 0.6496, 0.0553, 0.6943], ["Si", 0.7821, 0.5696, 0.6137], ["O", 0.3227, 0.4261, 0.4354], ["O", 0.3337, 0.6829, 0.7319], ["Si", 0.3167, 0.5332, 0.0901], ["O", 0.3044, 0.8509, 0.3728]]}, "structure_after_r2scan": {"lattice_angstrom": [[11.457, 0.141, 0.359], [0.141, 11.675, -0.014], [0.359, -0.014, 12.202]], "sites_fractional": [["Hf", 0.886, 0.3409, 0.9011], ["O", 0.6556, 0.8261, 0.285], ["O", 0.7268, 0.2292, 0.8401], ["Si", 0.9572, 0.5354, 0.2007], ["Si", 0.0452, 0.2783, 0.2096], ["Si", 0.1194, 0.7068, 0.1164], ["Si", 0.0847, 0.0642, 0.0943], ["O", 0.4593, 0.5084, 0.5695], ["O", 0.0567, 0.7395, 0.4599], ["O", 0.1263, 0.0101, 0.9781], ["O", 0.1062, 0.2019, 0.1053], ["O", 0.9484, 0.3257, 0.7464], ["Si", 0.8504, 0.8453, 0.8407], ["O", 0.8345, 0.858, 0.7056], ["Si", 0.7337, 0.6035, 0.8626], ["O", 0.6964, 0.5886, 0.7355], ["O", 0.433, 0.5384, 0.0465], ["O", 0.1337, 0.6884, 0.6852], ["O", 0.7659, 0.0203, 0.3271], ["O", 0.8209, 0.5238, 0.1816], ["Si", 0.1791, 0.9968, 0.6572], ["O", 0.9309, 0.8347, 0.3105], ["O", 0.3211, 0.6337, 0.3681], ["O", 0.0077, 0.2834, 0.5392], ["O", 0.4325, 0.8913, 0.9189], ["O", 0.7305, 0.1198, 0.1069], ["Si", 0.8999, 0.3211, 0.6246], ["O", 0.2461, 0.6545, 0.0786], ["Hf", 0.3676, 0.8366, 0.7835], ["O", 0.0253, 0.4158, 0.9462], ["Si", 0.3493, 0.5025, 0.3323], ["O", 0.2899, 0.1038, 0.3603], ["O", 0.5769, 0.2692, 0.6835], ["O", 0.5432, 0.0685, 0.9782], ["Si", 0.4622, 0.2065, 0.6457], ["Si", 0.5614, 0.7955, 0.1964], ["O", 0.6872, 0.3636, 0.2705], ["Hf", 0.0115, 0.767, 0.6126], ["Hf", 0.9302, 0.999, 0.2885], ["O", 0.1292, 0.0001, 0.2055], ["O", 0.7666, 0.9402, 0.9016], ["O", 0.4848, 0.2497, 0.2569], ["O", 0.2334, 0.4362, 0.0234], ["Hf", 0.2291, 0.2101, 0.7334], ["O", 0.0224, 0.412, 0.1908], ["O", 0.1909, 0.5527, 0.8463], ["Si", 0.856, 0.1802, 0.1037], ["Hf", 0.6777, 0.9107, 0.6497], ["O", 0.4613, 0.7493, 0.4785], ["O", 0.119, 0.2651, 0.3146], ["O", 0.1507, 0.0681, 0.7721], ["Hf", 0.112, 0.1759, 0.4494], ["Hf", 0.2868, 0.966, 0.2652], ["O", 0.4302, 0.8055, 0.2619], ["Si", 0.7387, 0.4179, 0.1575], ["O", 0.4797, 0.1128, 0.5515], ["O", 0.4877, 0.4756, 0.3103], ["Si", 0.1024, 0.8817, 0.9301], ["O", 0.1287, 0.7454, 0.2438], ["O", 0.682, 0.6193, 0.538], ["O", 0.3667, 0.9889, 0.1186], ["O", 0.2121, 0.8299, 0.8592], ["Si", 0.3704, 0.7603, 0.3828], ["Si", 0.6587, 0.9395, 0.3636], ["O", 0.6346, 0.459, 0.0843], ["O", 0.2421, 0.4931, 0.6407], ["O", 0.5408, 0.2974, 0.4413], ["O", 0.3022, 0.9268, 0.6658], ["O", 0.2075, 0.3282, 0.8404], ["Si", 0.5531, 0.3492, 0.3186], ["Si", 0.4719, 0.9597, 0.0259], ["O", 0.5451, 0.8111, 0.6947], ["O", 0.0192, 0.6137, 0.1064], ["O", 0.9863, 0.8677, 0.8603], ["O", 0.797, 0.4868, 0.8954], ["O", 0.8017, 0.221, 0.6272], ["Si", 0.02, 0.7297, 0.3366], ["O", 0.081, 0.8125, 0.0437], ["Hf", 0.7088, 0.093, 0.95], ["Hf", 0.5228, 0.6597, 0.597], ["O", 0.895, 0.1754, 0.969], ["Si", 0.5655, 0.575, 0.056], ["O", 0.5357, 0.0071, 0.3473], ["Si", 0.2313, 0.6009, 0.7263], ["O", 0.9695, 0.6024, 0.3161], ["O", 0.2012, 0.1167, 0.5812], ["O", 0.2857, 0.4825, 0.2198], ["O", 0.0102, 0.0587, 0.4123], ["Si", 0.3451, 0.4348, 0.5611], ["O", 0.0719, 0.9264, 0.6197], ["O", 0.8152, 0.7155, 0.8724], ["Si", 0.1608, 0.4353, 0.9145], ["O", 0.678, 0.9065, 0.4924], ["O", 0.8898, 0.6499, 0.6204], ["O", 0.5804, 0.6659, 0.1538], ["O", 0.3562, 0.3033, 0.6112], ["O", 0.6145, 0.626, 0.9392], ["O", 0.815, 0.3248, 0.0813], ["O", 0.9166, 0.2144, 0.224], ["Hf", 0.4571, 0.1513, 0.3917], ["O", 0.8269, 0.4391, 0.5985], ["O", 0.9429, 0.0424, 0.1199], ["Si", 0.6941, 0.1993, 0.7146], ["O", 0.564, 0.8796, 0.0927], ["O", 0.3874, 0.1557, 0.7516], ["O", 0.6646, 0.0626, 0.7161], ["Si", 0.7794, 0.5701, 0.6186], ["O", 0.3023, 0.4225, 0.4362], ["O", 0.3589, 0.6682, 0.7246], ["Si", 0.3007, 0.5262, 0.0935], ["O", 0.2729, 0.861, 0.3952]]}, "run_times": ["r²SCAN and HSE06 on the channel's crystal in our DFT code (8 atoms): 59 s on 16 vCPUs (AMD EPYC).", "melt, quench and vibrations of the glass with PET-MAD, 6 runs (111 atoms): 2,100 to 2,562 s each on 4 vCPUs (AMD EPYC).", "r²SCAN relaxation of the glass in our DFT code, 6 runs (111 atoms): 136 to 384 s each on 16 vCPUs (AMD EPYC, Intel Xeon).", "levels of the glass in our DFT code, once with HSE06 and twice with dielectric-dependent PBE0, 6 runs (111 atoms): 381 to 595 s each on 16 vCPUs (AMD EPYC, Intel Xeon).", "melt and quench of the insulator on the channel with PET-MAD, 10 runs (292 atoms): 833 to 1,866 s each on 16 vCPUs (AMD EPYC, Intel Xeon).", "r²SCAN relaxation of the stack in our DFT code, 10 runs (292 atoms): 406 to 2,003 s each on 16 vCPUs (AMD EPYC, Intel Xeon)."]}